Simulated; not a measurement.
{"formula": "CsPb2MnCl8", "space_group": "P-1", "property": "Bader charges", "method": {"name": "r²SCAN+U+rVV10 (U = 1.7 eV on Mn), with Bader's analysis of the density", "program": "our DFT code", "known_error": "In our tests on over 100 crystals, our DFT code's and VASP's mean charges of an element differed by 0.01 e in the median, and by about 0.3 e at most, in perchlorates, where our DFT code's match a calculation with all the electrons."}, "notes": ["Sites are numbered by element in the order of the structure's list, and are given only where an element's atoms differ by 0.05 e or more.", "A Bader charge is not an oxidation state: in a salt it's usually smaller, and in an alloy it also counts how the atoms share the space.", "Our own script averages the atoms' charges, and gives any maximum of the density on a bond between two like atoms of a non-metal or metalloid to those atoms.", "The values leave out spin–orbit coupling.", "The remaining notes are on the crystal's structure and ground state.", "In our tests on five chlorides and bromides, the gap in r²SCAN with a U was up to 1.5 eV too narrow.", "r²SCAN+U+rVV10 can choose the wrong magnetic order, or give one to a crystal that really has none."], "values": {"mean_charges_e": {"Cs": 0.88, "Pb": 1.33, "Mn": 1.6, "Cl": -0.64}, "charges_of_unlike_sites_e": {"Cl1": -0.7, "Cl2": -0.61, "Cl3": -0.61, "Cl4": -0.66}, "mean_basin_volumes_Å3": {"Cs": 35.9, "Pb": 25.1, "Mn": 9.5, "Cl": 30.8}}, "structure": {"cell": {"a": 6.544, "b": 6.564, "c": 8.525, "alpha": 110.08, "beta": 89.42, "gamma": 91.87}, "sites": [["Cs", "1a", 0, 0, 0], ["Pb", "2i", 0.4567, 0.4471, 0.7397], ["Mn", "1g", 0, 0.5, 0.5], ["Cl", "2i", 0.0379, 0.4129, 0.7765], ["Cl", "2i", 0.2439, 0.2487, 0.3791], ["Cl", "2i", 0.2507, 0.7695, 0.5997], ["Cl", "2i", 0.4858, 0.7779, 0.041]], "relaxed_in": "r²SCAN+U+rVV10 (U = 1.7 eV on Mn)", "starting_structure": "a calculated one from the Alexandria database"}, "ground_state": {"method": "r²SCAN+U+rVV10", "program": "our DFT code", "energy_above_hull_meV_per_atom": 40, "magnetic_order": "antiferromagnetic"}, "run_times": {"this_property": ["Our DFT code, r²SCAN+U+rVV10 single point with Bader charges (24 atoms, 60 k-points, spin-polarised): 2.4 min on 16 vCPUs (Intel Xeon)."]}}